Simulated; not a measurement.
{"formula": "Nb3Ir", "space_group": "Pm-3n", "property": "relaxed structure and ground state", "method": {"name": "PBE+D3", "program": "dft", "in_general": "The crystal is relaxed with density functional theory in a plane-wave PAW code, using PBE+D3, with spin. That is PBE, a GGA functional, with the D3(BJ) correction for dispersion forces. DFT starts from a learned potential's guess (PET-MAD or PET-OMat) where that lies near the starting structure, and from the starting structure too where the guess goes far. A few collinear magnetic orders are tried wherever a moment survives, and the relaxation keeps the starting symmetry unless such an order lowers it. All this is at 0 K, for perfectly ordered crystals, without zero-point energy, spin–orbit coupling or a Hubbard U."}, "values": {"volume_Å3_per_atom": 16.67, "density_g_per_cm3": 11.73, "formation_energy_eV_per_atom": -0.428, "band_gap_eV": 0.0, "magnetic_order": "none"}, "structure": {"cell": {"a": 5.109}, "sites": [["Nb", "6c", 0.25, 0, 0.5], ["Ir", "2a", 0, 0, 0]], "relaxed_in": "PBE+D3", "starting_structure": "a measured one from the Crystallography Open Database", "before_relaxation": {"space_group": "Pm-3n", "cell": {"a": 5.131}, "sites": [["Nb", "6c", 0.25, 0, 0.5], ["Ir", "2a", 0, 0, 0]]}}, "measured": ["Measured at an unlisted temperature: a = 5.131 Å (Geller et al., Journal of the American Chemical Society 77, 1502, 1955; COD 4124664). The relaxed volume is 1.3% smaller."], "notes_on_the_results": {"notes": ["Relaxed Nb₃Ir: space group Pm-3n, 8 atoms in the primitive cell, 16.67 Å³ per atom, 11.73 g/cm³", "Neighbours: Nb has 10 Nb (2 at 2.55 and 8 at 3.13 Å) and 4 Ir at 2.86 Å. Ir has 12 Nb at 2.86 Å [icosahedron].", "Formation energy: −0.428 eV per atom, from bcc Nb (space group Im-3m) and fcc Ir (space group Fm-3m).", "Magnetism: no moments. No lower state came from starting with parallel spins.", "Band gap (PBE+D3): none, so it is a metal. The density of states at the Fermi level, averaged over about 0.1 eV, is 0.69 per eV per atom."]}, "run_times": {"this_calculation": ["PBE+D3 single point, 5 runs (8 atoms): from 6 s (256 k-points, light settings) to 10 s (256 k-points, spin-polarised, light settings) on 4 vCPUs, summing to 42 s.", "PBE+D3 relaxation (8 atoms, 7×7×7 k-mesh, 5 steps): 7 s on 4 vCPUs (Intel Xeon).", "PBE+D3 single point with band energies (8 atoms, 500 k-points, bands at 78 k-points): 21 s on 4 vCPUs (Intel Xeon).", "s-dftd3, D3 dispersion energies at several volumes (8 atoms): 1 s on 4 vCPUs (Intel Xeon).", "Together these used 4.7 vCPU-minutes."]}}